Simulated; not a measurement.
{"material": "amorphous Al₅₃Sr₃₇P₁₀ oxide", "family": "silicate glasses and oxynitrides", "design": {"base": "Al", "second": "Sr", "second_percent": 37, "third": "P", "third_percent": 10, "fourth": null, "fourth_percent": 0, "nitrogen": 0}, "nominal_atomic_percent": {"Al": 21.95, "O": 58.59, "P": 4.14, "Sr": 15.32}, "method": "The learned potential PET-MAD-S 1.6 cooled 6 melts of about 100 atoms (starting temperature 3500 to 4100 K) at 76 to 90 K/ps, with its pressure corrected to DFT's, to 45% of their starting temperature, and then to 300 K in a few ps. r²SCAN+rVV10 then relaxed each glass's atoms and volume at 0 K. Springs kept the hot anions from pairing. So fast a quench leaves more disorder than a real glass has, and the composition may really crystallise or unmix. VASP then calculated the cells in r²SCAN+rVV10 at one k-point, without spin. A cell counts as relaxed if no force is over 0.15 eV/Å. A learned potential proposes how the ions follow a strain or a field, and directions in which it slides are pinned. That can leave one cell's modulus a fifth too high. The moduli are Voigt's averages, an upper bound. Neighbours are counted within 1.32 times the cation's usual distance to its three nearest anions, and their means are over the cations. The mean bond length averages each kind of bond's median. The formation energy is from the elements' crystals and molecules, whose runs had their own cutoff and k-meshes, with no correction. The electrons' responses are plain r²SCAN's. The spectrum is of independent electrons on a finer mesh, with the empty bands raised by HSE06's shift. Tauc's line is fitted where α is 30,000 to 200,000 per cm, and no gap is given where it ends well below the cells' lowest transitions. The index is at 633 nm, from ε∞ in a finite field, with that spectrum's dispersion.", "check_against_measurements": {"summary": "Against measurements on dense films and bulk glasses of oxides and oxynitrides, this method's mean error, and its root-mean-square error in a change, were: density 1% low and 5% (45 cases); Young's modulus 18% low and 21% (29 cases); index 1% high and 3% (34 cases); dielectric constant κ 3% low and 37% (76 cases); Tauc gap 13% low and 23% (31 cases, and 1 with no value). Over amorphous materials of all sorts, they were 1% high and 2% for 50 bond lengths, and 1% high and 13% for 53 coordination numbers. No formation energy or thermal conductivity was compared.", "properties": {"density": {"bar": "met", "least_change_taken_as_resolved": "12%"}, "Young's modulus": {"bar": "missed, with an error in a change of 21% (23% among films), against a bar of 11% and 64% for predicting no change", "least_change_taken_as_resolved": "26%"}, "refractive index": {"bar": "missed, with an error in a change of 4.1% among films, against a bar of 3.5% and 19% for predicting no change", "least_change_taken_as_resolved": "7%"}, "dielectric constant κ": {"bar": "missed, with an error in a change of 37% (45% among films), against a bar of 15% and 90% for predicting no change", "least_change_taken_as_resolved": "57%"}, "Tauc gap": {"bar": "missed, with an error in a change of 23%, against a bar of 9% and 39% for predicting no change", "least_change_taken_as_resolved": "26%"}, "mean bond length": {"bar": "missed, with an error in a change of 2.7% among films, against a bar of 2% and 22% for predicting no change", "least_change_taken_as_resolved": "4%"}, "mean coordination number": {"bar": "missed, with an error in a change of 13% (15% among films), against a bar of 10% and 69% for predicting no change", "least_change_taken_as_resolved": "17%"}}}, "density_g_per_cm3": {"mean": 3.522, "standard_error": 0.02, "cells": 6}, "youngs_modulus_gpa": {"mean": 77.934, "standard_error": 3.363, "cells": 6}, "refractive_index": {"mean": 1.654, "standard_error": 0.006, "cells": 4}, "static_dielectric_constant": {"mean": 9.051, "standard_error": 0.326, "cells": 4}, "tauc_gap_ev": {"mean": 5.433, "standard_error": 0.105, "cells": 4}, "mean_coordination": {"mean": 5.17, "standard_error": 0.025, "cells": 6}, "mean_bond_length_angstrom": {"mean": 2.169, "standard_error": 0.005, "cells": 6}, "formation_energy_ev_per_atom": {"mean": -3.209, "standard_error": 0.007, "cells": 6}, "reuss_lower_bound_on_youngs_modulus_gpa": 69.601, "neighbours": {"Al": {"O": {"number": 4.099, "median_distance_angstrom": 1.764}}, "O": {"Al": {"number": 1.534, "median_distance_angstrom": 1.764}, "P": {"number": 0.286, "median_distance_angstrom": 1.536}, "Sr": {"number": 1.829, "median_distance_angstrom": 2.607}}, "P": {"O": {"number": 4.0, "median_distance_angstrom": 1.536}}, "Sr": {"O": {"number": 7.033, "median_distance_angstrom": 2.607}}}, "spectrum": {"note": "Near and below the gap it includes the defect states that so fast a quench leaves.", "photon_energy_ev": [4.4, 4.9, 5.4, 5.9, 6.4, 6.9, 7.4, 7.9, 8.4], "epsilon_2": [0.0, 0.003, 0.026, 0.093, 0.21, 0.37, 0.593, 0.939, 1.359]}, "notes_on_the_results": {"remarks": ["HSE06's highest filled and lowest empty levels at Γ, which may be a defect's, lie 5.10, 4.71, 5.28, 5.10 eV apart in the cells. It puts the six levels on each side of the gap 1.10 eV further apart, on average, than r²SCAN does.", "Tauc's line is fitted to the cells' mean r²SCAN spectrum of independent electrons, raised by that much, where α is 30,000 to 200,000 cm⁻¹. α first reaches 10,000 cm⁻¹ at 5.80 eV and 100,000 cm⁻¹ at 7.25 eV.", "The cells' own indices are 1.662, 1.656, 1.638, 1.662, and those cells' mean density is 3.527 g/cm³."]}, "run_times": ["melt and quench on the learned potential PET-MAD-S 1.6 (with VASP's single points, to correct its pressure), 6 runs (99 to 101 atoms): 6,734 to 7,414 s each on 4 vCPUs (AMD EPYC).", "r²SCAN+rVV10 relaxation in VASP, 6 runs (99 to 101 atoms): 300 to 1,553 s each on 16 vCPUs (AMD EPYC, Intel Xeon).", "r²SCAN response to a field in VASP, 4 runs (99 to 101 atoms): 1,375 to 2,924 s each on 16 vCPUs (AMD EPYC).", "r²SCAN+rVV10 force constants in VASP, 4 runs (99 to 101 atoms): 427 to 666 s each on 16 vCPUs (AMD EPYC, Intel Xeon).", "r²SCAN+rVV10 elastic constants in VASP, 6 runs (99 to 101 atoms): 693 to 1,138 s each on 16 vCPUs (AMD EPYC, Intel Xeon).", "HSE06 levels in VASP, 4 runs (99 to 101 atoms): 210 to 319 s each on 16 vCPUs (AMD EPYC, Intel Xeon).", "r²SCAN optical spectrum in VASP, 4 runs (99 to 101 atoms): 610 to 845 s each on 16 vCPUs (AMD EPYC, Intel Xeon)."]}